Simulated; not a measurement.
{"formula": "MgCo4Sn6", "space_group": "I-42m", "property": "relaxed structure and formation energy", "method": {"name": "r²SCAN", "program": "dft", "known_error": "On alloys and other crystals with few anions or none in our tests, it missed measured formation enthalpies by 0.05 eV per atom and volumes by 1.5% on average. Its competing phases and elements may have used any of our builds. Put on one zero, their energies agreed within 0.13 meV per atom in nine of ten, but about one magnetic run in fifty ended in another state."}, "notes": ["A learned potential took the relaxation's first steps, and DFT finished it. No distortion of lower symmetry was looked for, except any that an order of spins or orbitals brings, so the crystal may be unstable against one.", "The values with spin–orbit coupling rest on a further run, with no atom moved. All the others leave it out.", "The hull is built from a list of measured and predicted phases of these elements, in the same method. Most of those were relaxed by a learned potential and then loosely by DFT, which in a few left the potential's cell as it was.", "In our tests the cohesive energies of 22 transition metals missed by 0.4 eV per atom on average, and a compound carries its elements' errors in proportion.", "The states at the Fermi level are averaged over about 0.1 eV.", "A label such as Sn1 counts that element's sites, in the structure's order.", "The formation energy is relative to hcp Mg, ferromagnetic fcc Co (lower in r²SCAN than its usual form) and grey Sn.", "Our list of phases has no other structure of this formula, so none was compared.", "r²SCAN puts the magnetic metals Cr, Fe and Co too low in energy beside many of their compounds, so one that has been made can seem unstable, most of all where that element is among its competing phases. In our tests, the formation energies of CoSb, Co₂P, Zr₂Co, HfCo₂, FeGe, FeSi and Cr₃Si lay about 0.1 to 0.2 eV per atom above measured ones, but those of Pt's alloys with Cr or Fe (CrPt₃, FePt, FePt₃ and Fe₃Pt) lay about as far below. r²SCAN puts grey tin, the reference for Sn, about 0.1 eV per atom too far below white tin, the metal (against the real difference in Mehl et al., arXiv:2010.07168). So a metal's formation energy can be about 0.1 eV too high for each Sn atom, as our fit to measured intermetallics also finds, with a wide scatter. That changes its energy above the hull only where elemental Sn is a competing phase."], "values": {"formation_energy_eV_per_atom": 0.017, "energy_above_hull_meV_per_atom": 52, "cohesive_energy_eV_per_atom": 3.64, "band_gap_eV": 0.0, "states_at_fermi_level_per_eV_per_atom": 0.42, "unenhanced_sommerfeld_coefficient_mJ_per_K2_per_mol_of_atoms": 0.98, "density_g_per_cm3": 7.99, "volume_Å3_per_atom": 18.38, "magnetic_order": "none", "formation_energy_with_spin_orbit_eV_per_atom": 0.018, "band_gap_with_spin_orbit_eV": 0.0, "states_at_fermi_level_with_spin_orbit_per_eV_per_atom": 0.42, "dimensions_of_bonding": 3, "is_polar": false, "nearest_neighbours_Å": {"Co–Sn": 2.49, "Mg–Co": 3.1}, "neighbours": {"Mg": "4 Co at 3.10 Å and 12 Sn (4 at 3.11, 4 at 3.29 and 4 at 3.67 Å)", "Co": "6 Sn at 2.49 to 2.67 Å, 2 Co at 2.68 Å and 1 Mg at 3.10 Å", "Sn1": "4 Co at 2.52 Å, 4 Sn at 3.15 Å and 2 Mg at 3.29 Å", "Sn2": "4 Co (1 at 2.49, 2 at 2.60 and 1 at 2.67 Å), 2 Mg at 3.11 and 3.67 Å and 3 Sn (1 at 3.11 and 2 at 3.15 Å) [6 more Sn at 3.54 to 3.64 Å]"}, "lowest_mixture_of_other_formulas": [{"formula": "Sn", "share_of_atoms": 0.5}, {"formula": "Co", "share_of_atoms": 0.364}, {"formula": "Mg2Sn", "space_group": "Fm-3m", "share_of_atoms": 0.136, "formation_energy_eV_per_atom": -0.26, "structure_is_from": "the Materials Project"}], "energy_above_that_mixture_meV_per_atom": 52}, "structure": {"cell": {"a": 6.578, "c": 9.345}, "sites": [["Mg", "2a", 0, 0, 0], ["Co", "8i", 0.175, 0.175, 0.4267], ["Sn", "4c", 0, 0.5, 0], ["Sn", "8i", 0.1673, 0.1673, 0.7119]], "relaxed_in": "r²SCAN", "before_relaxation": {"source": "a calculated one from the Open Quantum Materials Database", "space_group": "I-42m", "cell": {"a": 6.625, "c": 9.434}, "sites": [["Mg", "2a", 0, 0, 0], ["Co", "8i", 0.1731, 0.1731, 0.4272], ["Sn", "4c", 0, 0.5, 0], ["Sn", "8i", 0.1684, 0.1684, 0.7136]]}}, "notes_on_the_results": {"notes": ["The relaxed crystal is itself among the listed phases, one built by analogy with a form of MgCo₄Ge₆.", "No lower state came from starting with parallel or opposed spins."]}, "run_times": {"relaxation_and_ground_state": ["The learned potential PET-OMat, first guess at the structure, which DFT may not use (11 atoms): 10 s on 4 vCPUs (AMD EPYC).", "r²SCAN single point, 7 runs (11 atoms): from 16 s (200 k-points, light settings) to 1.9 min (200 k-points, spin-polarised, light settings) on 4 vCPUs (AMD EPYC), summing to 4.5 min.", "r²SCAN single point, 4 runs (spin-polarised, light settings): from 16 s (22 atoms, 100 k-points) to 25 s (11 atoms, 200 k-points) on 16 vCPUs (AMD EPYC), summing to 80 s.", "r²SCAN relaxation (11 atoms, 200 k-points, 5 steps): 10 s on 16 vCPUs (AMD EPYC).", "r²SCAN single point with band energies (11 atoms, 6×6×6 k-mesh, bands at 106 k-points): 17 s on 16 vCPUs (Intel Xeon).", "r²SCAN single point with density of states (11 atoms, 5×5×5 k-mesh, 10×10×10 k-mesh for the density of states): 12 s on 16 vCPUs (AMD EPYC).", "r²SCAN+SOC single point with density of states (11 atoms, 5×5×5 k-mesh, 10×10×10 k-mesh for the density of states): 34 s on 16 vCPUs (AMD EPYC).", "Together these used 59 vCPU-minutes."]}}